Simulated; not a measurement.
{"formula": "Eu11Zn6Sb12", "space_group": "C2/m", "property": "Bader charges", "method": {"name": "r²SCAN+rVV10, with Bader's analysis of the density", "program": "our DFT code", "known_error": "In our tests on over 100 crystals, our DFT code's and VASP's mean charges of an element differed by 0.01 e in the median, and by about 0.3 e at most, in perchlorates, where our DFT code's match a calculation with all the electrons."}, "notes": ["Sites are numbered by element in the order of the structure's list, and are given only where an element's atoms differ by 0.05 e or more.", "A Bader charge is not an oxidation state: in a salt it's usually smaller, and in an alloy it also counts how the atoms share the space.", "Our own script averages the atoms' charges, and gives any maximum of the density on a bond between two like atoms of a non-metal or metalloid to those atoms.", "Electrons between the atoms, as in an electride, count as an atom's unless the density has a maximum there.", "The values leave out spin–orbit coupling.", "The remaining notes are on the crystal's structure and ground state.", "r²SCAN can make the volume of a compound of divalent Eu 5% too small."], "caution": "The crystal's structure or ground state is in some doubt; see the notes after the results.", "structure": {"cell": {"a": 31.72, "b": 4.558, "c": 12.159, "beta": 109.95}, "sites": [["Eu", "2a", 0, 0, 0], ["Eu", "4i", 0.0191, 0, 0.6766], ["Eu", "4i", 0.115, 0, 0.5106], ["Eu", "4i", 0.1256, 0, 0.0198], ["Eu", "4i", 0.1994, 0, 0.3453], ["Eu", "4i", 0.2802, 0, 0.1393], ["Zn", "4i", 0.2186, 0, 0.6702], ["Zn", "4i", 0.4007, 0, 0.2561], ["Zn", "4i", 0.4546, 0, 0.75], ["Sb", "4i", 0.0864, 0, 0.2355], ["Sb", "4i", 0.1466, 0, 0.7842], ["Sb", "4i", 0.2949, 0, 0.8596], ["Sb", "4i", 0.3072, 0, 0.4599], ["Sb", "4i", 0.4533, 0, 0.1186], ["Sb", "4i", 0.4545, 0, 0.4977]], "relaxed_in": "r²SCAN+rVV10", "starting_structure": "a calculated one from the Materials Project"}, "values": {"mean_charges_e": {"Eu": 1.3, "Zn": 0.14, "Sb": -1.26}, "charges_of_unlike_sites_e": {"Zn1": 0.07, "Zn2": 0.17, "Zn3": 0.17, "Sb1": -1.18, "Sb2": -1.17, "Sb3": -1.55, "Sb4": -1.27, "Sb5": -1.34, "Sb6": -1.08}, "mean_basin_volumes_Å3": {"Eu": 21.8, "Zn": 18.2, "Sb": 39.8}}, "ground_state": {"method": "r²SCAN+rVV10", "program": "our DFT code", "energy_above_hull_meV_per_atom": 0, "magnetic_order": "ferromagnetic", "kind_of_order_is_decided_in_this_method": false}, "notes_on_the_results": {"notes": ["The remaining notes are on the crystal's structure and ground state.", "The magnetic order is undecided, since the lowest states are too close to rank with confidence.", "r²SCAN puts europium's filled 4f states too high, which often closes a gap, and then makes its magnetic order unreliable. In that functional the crystal's electrons nearly fill whole bands, so the real one may well be a semiconductor.", "Spin–orbit coupling takes the ground state's density of states at the Fermi level from 0.17 to 0.43 per eV per atom.", "r²SCAN+rVV10 can choose the wrong magnetic order in a metal."]}, "run_times": {"this_property": ["Our DFT code, r²SCAN+rVV10 single point with Bader charges (29 atoms, 160 k-points, spin-polarised): 7.8 min on 16 vCPUs (AMD EPYC)."]}}